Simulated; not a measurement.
{"title": "Dissociative adsorption, on bare Cu(111): NH₃ dissociates at a bond to H", "sort": "dissociative adsorption", "process": "Steps of this sort occur in chemical vapour and atomic layer deposition. These molecules and this surface are one of many combinations that were calculated for comparison, and need not be a working process.", "equation": "NH₃ → NH₂* + H*", "notation": "A star marks what is bound to the surface.", "surface": "bare Cu(111)", "molecules": ["NH₃, ammonia"], "series": [{"series": "on several surfaces: NH₃ dissociates at a bond to H", "what_changes": "the surface", "here": "bare Cu(111)"}, {"series": "on bare Cu(111): HY dissociates at a bond to H", "what_changes": "the molecule HY", "here": "NH₃"}], "method": {"slab": "The slab was cut from the bulk crystal, with 4 atomic layers. The lowest 2 are held at the bulk's places. The cell has r²SCAN+rVV10's own lattice constants. For this record DFT relaxed all but the 32 held atoms of the slab's 64 (Cu₆₄), in a periodic cell of 10.07 by 10.07 Å at 120° (0.88 nm²) that is 22.5 Å high.", "dft": "Plane-wave PAW DFT in our DFT code, with a cutoff of 510 eV (around which the plane waves fade out), a 4×4 mesh of k-points shifted from Γ by 0.5 and 0.5 of a step, Gaussian smearing of 0.2 eV and a dipole correction. Each gas is one molecule in a box, at the same cutoff. Structures were converged on r²SCAN+rVV10's own forces, to 0.03 eV/Å unless a doubt says otherwise, by our optimiser, in which a learned potential only chooses the next point. Each energy is then a single point with a search for lower electronic states, magnetic ones included. The values in rev-vdW-DF2 and RPBE are such single points on r²SCAN+rVV10's structures, and not those methods' own minima or saddles. RPBE has no dispersion term, so can put a state that dispersion binds, as it does a large adsorbed molecule, far too high.", "search": "Paths were searched with the potential PET-MAD (PET-MAD-S 1.6, learned from r²SCAN without spin), with D3(BJ) added. From 2 choices of reacting atoms it relaxed 199 poses with the bonds half made, tried to climb from 11 of them to saddles, and drove the bonds from 20 other starts, and found 20 paths, repeats included. The choices were of these sorts: over one Cu atom; with the molecule's H brought to a Cu atom bonded to nine Cu, and its N to a Cu atom bonded to nine Cu. A second learned potential made 127 further searches for saddles and relaxed 200 poses of the adsorbed gas. 6 of the lowest paths were then tried in DFT. The record gives one that runs downhill from the gas if there is one, and otherwise the lowest, preferring those without side reactions. Each saddle has a negative curvature in DFT, and was followed down on both sides. A lower path, or another reaction altogether, may exist. Any barrier between the gas and the path's start wasn't searched for in DFT.", "zero_point_terms": "They are harmonic, from the vibrations of 6 atoms at and around the reacting bonds, with all the others held. Each is for r²SCAN+rVV10's own states, and needn't suit a method whose value is between others.", "warnings": "The optimiser's points go through the program's interface for dynamics, which can warn of a trajectory's energy whenever the search jumps to an unrelated structure. A real change of electronic state at a given structure shows against its single point, and is then listed as a doubt."}, "known_errors": ["This sort of step missed our check against measurements. Against 10 barriers from the gas to the dissociation of H₂, CH₄ and NH₃ on elemental metals, derived from experiments, r²SCAN+rVV10 was off by 0.34 eV on average (55% of their mean size), and too low in 9. Of 24 differences over 0.3 eV between those cases, r²SCAN+rVV10 had the right sign in 24, and was off by 0.26 eV (35%) on average. Most of the references are for a rigid face, where ours relaxes. That of H₂ on Ru is on the way in from the gas, where ours is a later saddle. No precursor was checked.", "In 97 random steps of this kind, searched with one potential, a second search with twice the tries found a path more than 0.1 eV lower, or one with no barrier, in 16, where barriers averaged 0.9 eV. Three slower ones hadn't ended, and neither search can find a mechanism that wasn't among its routes.", "On our structures, mostly of non-metals, VASP's single points repeated 133 of r²SCAN+rVV10's barriers to 0.008 eV on average (1% of their mean size), and 159 reaction energies to 0.012 eV (1%). A finer k-mesh moved such values by under 0.01 eV on average (under 1%), and by 0.17 eV at most.", "Energies are electronic ones, extrapolated to no smearing, with no zero-point, thermal or entropy terms and no spin–orbit coupling. They hold for this slab and coverage, and the slab's size wasn't varied for this case."], "reacting_bonds": {"site_and_mechanism": "with the molecule's H brought to a Cu atom bonded to nine Cu, and its N to a Cu atom bonded to nine Cu", "bonds_to_break": ["H66–N65"], "pairs_that_the_search_drew_together": ["H66–Cu60", "N65–Cu59"]}, "outcome": "One saddle was found on the path.", "values": [{"quantity": "barrier", "definition": "The energy of the saddle less that of the path's start.", "eV": {"r²SCAN+rVV10": 1.59, "rev-vdW-DF2": 1.61, "RPBE": 1.77}, "agreement": "The slab's 2 methods with dispersion span 0.02 eV, or 1% of r²SCAN+rVV10's value.", "zero_point_term_to_add_eV": {"r²SCAN+rVV10": -0.23}}, {"quantity": "saddle's energy from the gas", "definition": "The energy of the saddle less that of the reactants apart. It's negative where the saddle lies below the gas's level.", "eV": {"r²SCAN+rVV10": 0.78, "rev-vdW-DF2": 0.96, "RPBE": 1.58}, "agreement": "The slab's 2 methods with dispersion agree on the sign, and span 0.18 eV, or 23% of r²SCAN+rVV10's value. RPBE, without dispersion, has the same sign as r²SCAN+rVV10.", "zero_point_term_to_add_eV": {"r²SCAN+rVV10": -0.14}}, {"quantity": "reverse barrier", "definition": "The energy of the saddle less that of the path's end.", "eV": {"r²SCAN+rVV10": 1.04, "rev-vdW-DF2": 0.88, "RPBE": 0.85}, "agreement": "The slab's 2 methods with dispersion span 0.16 eV, or 15% of r²SCAN+rVV10's value.", "zero_point_term_to_add_eV": {"r²SCAN+rVV10": -0.07}}, {"quantity": "adsorption energy", "definition": "The energy of the path's start less that of the reactants apart. It's negative where the gas binds, before it reacts. Only places near the reacting sites were searched.", "eV": {"r²SCAN+rVV10": -0.8, "rev-vdW-DF2": -0.66, "RPBE": -0.19}, "agreement": "The slab's 2 methods with dispersion agree on the sign, and span 0.14 eV, or 18% of r²SCAN+rVV10's value. RPBE, without dispersion, has the same sign as r²SCAN+rVV10.", "zero_point_term_to_add_eV": {"r²SCAN+rVV10": 0.09}}, {"quantity": "reaction energy", "definition": "The energy of the path's end less that of the reactants apart. It's negative where the step releases energy. The product is the minimum in which this path ends, and may not be the lowest.", "eV": {"r²SCAN+rVV10": -0.25, "rev-vdW-DF2": 0.08, "RPBE": 0.73}, "agreement": "The slab's 2 methods with dispersion disagree on the sign, and span 0.33 eV, or 132% of r²SCAN+rVV10's value. RPBE, without dispersion, has the opposite sign to r²SCAN+rVV10.", "zero_point_term_to_add_eV": {"r²SCAN+rVV10": -0.07}}, {"quantity": "reaction energy to the lowest product found", "definition": "The same equation's energy, to the lowest product of a separate search over sites and conformers, which a learned potential proposed and DFT relaxed. No path to that product was calculated. This case's series take this value. Its route or site, before it relaxed: with the molecule's H brought to a Cu atom bonded to nine Cu, and its N to a Cu atom bonded to nine Cu. In it N65 is bonded to H67, H68, Cu55 and Cu59; H66 is bonded to Cu60, Cu57 and Cu61.", "eV": {"r²SCAN+rVV10": -0.42, "rev-vdW-DF2": -0.07, "RPBE": 0.6}, "agreement": "The slab's 2 methods with dispersion agree on the sign, and span 0.35 eV, or 83% of r²SCAN+rVV10's value. RPBE, without dispersion, has the opposite sign to r²SCAN+rVV10."}], "rate_constants": {"about": "log₁₀ of rates in s⁻¹ over one saddle at one site, by harmonic transition-state theory. Each takes its method's energies, and r²SCAN+rVV10's quantum vibrations of the atoms that the zero-point terms cover, with those under 50 cm⁻¹ raised to that. The spread is that of the methods with dispersion. It isn't the whole error, since tunnelling, other paths, anharmonic motion and the other atoms' entropy are left out. None is given where a barrier is too low for the theory, or from a molecule that the method binds by under 3kT. They haven't been checked against measurements, and aren't rates of growth or etching.", "tables": [{"of": "From the gas over the saddle. It's for a free site and an ideal gas at 1 Torr, and holds while adsorbed molecules mostly desorb again. None is given where they would mostly fill the site.", "rates": [{"celsius": 100, "log10_per_second": {"r²SCAN+rVV10": null, "rev-vdW-DF2": -8.5, "RPBE": -16.9}}, {"celsius": 200, "log10_per_second": {"r²SCAN+rVV10": -4.3, "rev-vdW-DF2": -6.1, "RPBE": -12.7}, "spread_in_decades": 1.8}, {"celsius": 300, "log10_per_second": {"r²SCAN+rVV10": -3.0, "rev-vdW-DF2": -4.6, "RPBE": -10.0}, "spread_in_decades": 1.6}, {"celsius": 400, "log10_per_second": {"r²SCAN+rVV10": -2.1, "rev-vdW-DF2": -3.4, "RPBE": -8.1}, "spread_in_decades": 1.3}]}, {"of": "From the path's start over the saddle. The molecule can desorb instead, so this doesn't rank gases by how readily they react.", "rates": [{"celsius": 100, "log10_per_second": {"r²SCAN+rVV10": -6.3, "rev-vdW-DF2": -6.7, "RPBE": -8.8}, "spread_in_decades": 0.4}, {"celsius": 200, "log10_per_second": {"r²SCAN+rVV10": -2.4, "rev-vdW-DF2": -2.7, "RPBE": null}, "spread_in_decades": 0.3}, {"celsius": 300, "log10_per_second": {"r²SCAN+rVV10": 0.2, "rev-vdW-DF2": -0.1, "RPBE": null}, "spread_in_decades": 0.3}, {"celsius": 400, "log10_per_second": {"r²SCAN+rVV10": 2.0, "rev-vdW-DF2": 1.8, "RPBE": null}, "spread_in_decades": 0.2}]}, {"of": "Backwards from the path's end over the saddle.", "rates": [{"celsius": 100, "log10_per_second": {"r²SCAN+rVV10": -0.1, "rev-vdW-DF2": 2.0, "RPBE": 2.5}, "spread_in_decades": 2.1}, {"celsius": 200, "log10_per_second": {"r²SCAN+rVV10": 2.8, "rev-vdW-DF2": 4.4, "RPBE": 4.8}, "spread_in_decades": 1.6}, {"celsius": 300, "log10_per_second": {"r²SCAN+rVV10": 4.6, "rev-vdW-DF2": 6.0, "RPBE": 6.3}, "spread_in_decades": 1.4}, {"celsius": 400, "log10_per_second": {"r²SCAN+rVV10": 6.0, "rev-vdW-DF2": 7.1, "RPBE": 7.4}, "spread_in_decades": 1.1}]}]}, "states": {"about": "All of these are r²SCAN+rVV10's, unless a key names another method. An atom's number is its place in the cell, and a bonded neighbour is any atom within about 1.3 times the sum of the covalent radii, which at a saddle can be a mere contact. Energies count from the surface before the step, with any arriving gas far away. An imaginary wavenumber is from DFT's curvature along a direction that the optimiser's model gave, so its size is a lower limit. Stiff vibrations are the harmonic ones above 1300 cm⁻¹, of the atoms around the reacting bonds alone. Where a molecule has no bound empty level, its LUMO is a state of its box. A d band's centre is taken from 10 eV below the Fermi level to 5 eV above. The dipole is the whole cell's, and is positive where its positive end is on top.", "in_order": [{"state": "the surface before the step", "is": "a minimum", "bonded_neighbours_Å": {"Cu59": "9 Cu at 2.50 to 2.52", "Cu60": "9 Cu at 2.50 to 2.52"}, "bader_charges_e": {"Cu59": -0.03, "Cu60": -0.03}, "work_function_eV": 4.93, "d_band_centres_from_the_fermi_level_eV": {"Cu59": -2.64, "Cu60": -2.64}, "dipole_e_Å": 0.0}, {"state": "the arriving gas", "is": "a molecule of NH₃", "lengths_Å": {"H66–N65": 1.01}, "stiff_vibrations_per_cm": [1669, 1671, 3472, 3592, 3593], "bonded_neighbours_Å": {"N65": "H67 1.01, H66 1.01, H68 1.01", "H66": "N65 1.01"}, "bader_charges_e": {"N65": -1.05, "H66": 0.35}, "homo_lumo_gap_eV": {"r²SCAN+rVV10": 6.23}}, {"state": "the path's start", "is": "a minimum", "energy_eV": -0.8, "lengths_Å": {"H66–N65": 1.02, "H66–Cu60": 3.16, "N65–Cu59": 2.09}, "stiff_vibrations_per_cm": [1635, 1637, 3425, 3550, 3554], "bonded_neighbours_Å": {"Cu59": "N65 2.09, 9 Cu at 2.55 to 2.59", "Cu60": "9 Cu at 2.48 to 2.55", "N65": "H66 1.02, H67 1.02, H68 1.02, Cu59 2.09", "H66": "N65 1.02"}, "bader_charges_e": {"Cu59": 0.17, "Cu60": -0.05, "N65": -1.09, "H66": 0.4, "sum over the atoms from the gas": 0.1}, "work_function_eV": 3.9, "dipole_e_Å": 0.5}, {"state": "the saddle", "is": "a saddle", "energy_eV": 0.78, "lengths_Å": {"H66–N65": 1.57, "H66–Cu60": 1.71, "N65–Cu59": 2.0}, "imaginary_wavenumber_per_cm": 1294, "stiff_vibrations_per_cm": [1520, 3411, 3511], "bonded_neighbours_Å": {"Cu59": "N65 2.00, 9 Cu at 2.51 to 2.64", "Cu60": "H66 1.71, N65 2.29, 9 Cu at 2.48 to 2.61", "N65": "H67 1.02, H68 1.02, Cu59 2.00, Cu60 2.29", "H66": "Cu60 1.71"}, "bader_charges_e": {"Cu59": 0.19, "Cu60": 0.13, "N65": -1.11, "H66": -0.01, "sum over the atoms from the gas": -0.35}, "work_function_eV": 4.35, "dipole_e_Å": 0.29}, {"state": "the path's end", "is": "a minimum", "energy_eV": -0.25, "lengths_Å": {"H66–N65": 2.63, "H66–Cu60": 1.84, "N65–Cu59": 1.96}, "stiff_vibrations_per_cm": [1559, 3433, 3518], "bonded_neighbours_Å": {"Cu59": "N65 1.96, 9 Cu at 2.48 to 2.62", "Cu60": "H66 1.84, N65 2.02, 9 Cu at 2.52 to 2.68", "N65": "H67 1.02, H68 1.02, Cu59 1.96, Cu60 2.02", "H66": "Cu56 1.65, Cu55 1.71, Cu60 1.84"}, "bader_charges_e": {"Cu59": 0.2, "Cu60": 0.29, "N65": -1.19, "H66": -0.31, "sum over the atoms from the gas": -0.75}, "work_function_eV": 4.47, "dipole_e_Å": 0.23, "other_bonds_since_the_reactants": "Cu55–H66, Cu56–H66 and Cu60–N65 formed"}]}, "structures": {"about": "Positions in Å of the reacting groups and the atoms that hold them, with the vacuum along +z. The slab is periodic in its plane, so two bonded atoms may be printed a cell apart. The minima and saddles are r²SCAN+rVV10's.", "the path's start": "Cu55 5.00 1.46 12.12; Cu56 3.77 3.64 12.14; Cu59 7.54 1.46 12.29; Cu60 6.27 3.67 12.11; N65 7.56 1.46 14.38; H66 6.78 1.99 14.75; H67 7.49 0.51 14.74; H68 8.42 1.87 14.73", "the saddle": "Cu55 4.94 1.43 12.08; Cu56 3.78 3.62 12.21; Cu59 7.57 1.45 12.29; Cu60 6.27 3.67 12.15; N65 6.66 2.24 13.88; H66 5.33 2.84 13.30; H67 6.16 1.57 14.46; H68 7.11 2.90 14.50", "the path's end": "Cu55 4.96 1.44 12.14; Cu56 3.74 3.64 12.16; Cu59 7.58 1.40 12.25; Cu60 6.28 3.66 12.37; N65 7.37 2.65 13.73; H66 4.82 2.84 13.11; H67 6.71 2.33 14.44; H68 8.18 2.99 14.24"}, "run_times": ["search for the step's paths with the learned potential PET-MAD and D3(BJ) (68 atoms): 812 s on 16 vCPUs (AMD EPYC).", "first guesses at the step's saddles with the learned potential PET-MAD and D3(BJ) (68 atoms): 118 s on 16 vCPUs (Intel Xeon).", "searches for saddles and their ends with a learned potential, and not DFT, 3 runs (68 atoms): 5 to 45 s each on one shared H100.", "turning groups about their bonds, with no energies: 2 s on 4 vCPUs (Intel Xeon).", "relaxations with a learned potential, and not DFT, 2 runs (68 atoms): 13 to 29 s each on one shared H100.", "checks of the proposed structures with the learned potential PET-MAD and D3(BJ), 2 runs (68 atoms): 21 to 59 s each on 8 vCPUs (AMD EPYC).", "r²SCAN+rVV10 relaxation in our DFT code, with the learned potential PET-MAD choosing the steps, 7 runs (64 to 68 atoms): 60 to 687 s each on 16 vCPUs (AMD EPYC, Intel Xeon).", "r²SCAN+rVV10 single point in our DFT code, with a search for lower electronic states, 10 runs (64 to 68 atoms): 388 to 1,160 s each on 16 vCPUs (AMD EPYC, AMD EPYC 9755, Intel Xeon, Intel Xeon 6975P-C).", "r²SCAN+rVV10 relaxation of a molecule in our DFT code, with the learned potential PET-MAD choosing the steps (4 atoms): 14 s on 8 vCPUs (AMD EPYC).", "r²SCAN+rVV10 single point of a molecule in our DFT code, with a search for lower electronic states (4 atoms): 14 s on 8 vCPUs (AMD EPYC).", "r²SCAN+rVV10 search for saddles and their ends in our DFT code, with the learned potential PET-MAD choosing the steps (68 atoms): 3,258 s on 16 vCPUs (Intel Xeon).", "search for the lowest product with the learned potential PET-MAD and D3(BJ) (68 atoms): 308 s on 16 vCPUs (AMD EPYC).", "rev-vdW-DF2 single point in our DFT code, with a search for lower electronic states, 2 runs (64 to 68 atoms): 186 to 383 s each on 16 vCPUs (AMD EPYC).", "RPBE single point in our DFT code, with a search for lower electronic states, 2 runs (64 to 68 atoms): 213 to 362 s each on 16 vCPUs (AMD EPYC).", "rev-vdW-DF2 single point of a molecule in our DFT code, with a search for lower electronic states (4 atoms): 11 s on 8 vCPUs (AMD EPYC).", "RPBE single point of a molecule in our DFT code, with a search for lower electronic states (4 atoms): 7 s on 8 vCPUs (AMD EPYC).", "rev-vdW-DF2 single points on 3 structures in our DFT code, with a search for lower electronic states (68 atoms): 1,352 s on 16 vCPUs (Intel Xeon).", "RPBE single points on 3 structures in our DFT code, with a search for lower electronic states (68 atoms): 1,050 s on 16 vCPUs (AMD EPYC).", "r²SCAN+rVV10 force constants by finite differences in our DFT code, 4 runs (64 to 68 atoms): 257 to 3,263 s each on 16 vCPUs (AMD EPYC, AMD EPYC 9755, Intel Xeon).", "r²SCAN+rVV10 force constants by finite differences in our DFT code (4 atoms): 47 s on 8 vCPUs (AMD EPYC)."]}